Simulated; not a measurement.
{"formula": "YPt2", "space_group": "Fd-3m", "property": "surface energy and work function", "of": {"face": "(1 1 1)", "terminations": ["half a plane of Y, with Pt at 0.55 Å beneath it as cut", "half a plane of Y, with 3 Pt at 1.65 Å beneath it as cut"]}, "method": {"name": "r²SCAN on a slab", "program": "dft", "known_error": "In our r²SCAN tests, work functions were 0.2 eV too low on average and up to 0.7 (37 faces of 16 crystals), and five elements' mean surface energies within 21% of measurement; compounds' are untested."}, "notes": ["The surface stress is rough: in our test on one face of a metal, it went from 0.8 to 1.9 N/m with the mesh and the thickness.", "The cut leaves half of one plane on each side, and a face that ends in a whole plane can have very different values.", "The cut breaks 35.5 Y–Pt (3.17 Å), 11.8 Pt–Pt (2.70 Å) and 7.9 Y–Y (3.31 Å) bonds per nm², for the two new faces together.", "The slab's two sides differ, so its energy and stress are their means, and any pair of numbers is in the order of the terminations.", "The slab is bare and stoichiometric. A learned potential (PET-OMat) chose its cut and starting positions, from which r²SCAN relaxed it, with its middle held. A reconstruction may have been missed, and no other thickness was tried.", "The values leave out spin–orbit coupling.", "The remaining notes are on the crystal's structure and ground state.", "A real form can lie above another if it is made at high pressure or temperature. DFT can also misrank two forms, as r²SCAN puts rutile above anatase, and hcp Co above bcc."], "caution": "Some of these results are doubtful; see the notes after them.", "structure": {"origin_choice": 2, "cell": {"a": 7.647}, "sites": [["Y", "8a", 0.125, 0.125, 0.125], ["Pt", "16d", 0.5, 0.5, 0.5]], "relaxed_in": "r²SCAN", "starting_structure": "a measured one from the Crystallography Open Database", "slab": {"atoms": 48, "thickness_A": 17.7, "surface_cell": {"a": 5.41, "b": 9.37, "gamma": 90.0}}}, "values": {"mean_surface_energy_J_per_m2": 1.64, "work_function_eV": [3.85, 3.06], "mean_tensile_surface_stress_averaged_over_directions_N_per_m": 0.4, "outer_atoms_move_out_from_slab_middle_A": [{"Y": -0.3}, {"Y": -0.24}]}, "ground_state": {"method": "r²SCAN", "program": "dft", "energy_above_hull_meV_per_atom": 45, "magnetic_order": "none"}, "notes_on_the_results": {"notes": ["Relaxing moves Pt atoms by up to 1.4 Å, so the values are of a face that has rearranged, and may no longer end as it was cut.", "Another cut of this face gives 1.73 J/m², as the mean of its two sides.", "Another cut of this face gives 1.74 J/m².", "The remaining notes are on the crystal's structure and ground state.", "The crystal lies 45 meV per atom above another structure of this formula, one from our own calculations in space group Cmcm."]}, "run_times": {"this_property": ["The learned potential PET-OMat, first guess at the structure, which DFT may not use (6 atoms): 11 s on 4 vCPUs (AMD EPYC).", "The learned potential PET-OMat, screening and relaxations of candidate slabs, 3 runs (at most 112 atoms): from 39 s (1 face) to 3.3 min (7 faces) on 16 vCPUs, summing to 5.0 min.", "r²SCAN relaxation in a fixed cell, 6 runs (cell with vacuum): from 28 s (24 atoms, 49 k-points, 5 steps) to 3.8 min (48 atoms, 28 k-points, 9 steps) on 16 vCPUs (AMD EPYC), summing to 9.1 min.", "r²SCAN single point, 8 runs: from 29 s (24 atoms, 100 k-points, cell with vacuum) to 3.0 min (48 atoms, 60 k-points, cell with vacuum) on 16 vCPUs (AMD EPYC), summing to 9.9 min.", "r²SCAN single point, 2 runs (6 atoms): 38 s (1,500 k-points) and 45 s (1,920 k-points) on 4 vCPUs (AMD EPYC).", "Together these used 6.5 vCPU-hours.", "These runs were for 6 cuts of its faces together."]}}